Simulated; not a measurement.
{"formula": "MnFeIr6", "space_group": "P4/mmm", "property": "magnetocrystalline anisotropy and orbital moments", "method": {"name": "r²SCAN with spin–orbit coupling, in the projected form, by second variation, summed by tetrahedra", "program": "dft", "known_error": "On 20 ferromagnetic metals in our tests, given their measured structures and orders, it had the measured easy direction for 16 and the anisotropy constant within a factor of two for 10, but another order can reverse its sign. r²SCAN has no unique form for spins that can tilt. On 60 random magnets with small cells, in the DFT code but with smearing, older PAW data and coarser k-meshes, the spin–orbit part in its multicollinear form, which we trust less, differed from the projected form's by a median of 21%, and had the other sign for 6. In the projected form, second variation came within 10% of self-consistent runs for 56 of the 58 of those that had both."}, "notes": ["In the calculated order, spins are opposed in all of the Fe–Mn pairs at 3.81 Å and in none of the Fe–Fe pairs at 3.82 Å. The real crystal's pattern can be another.", "With so heavy an element, second variation can be a third off a self-consistent result.", "The anisotropy is for 0 K, and includes the dipolar energy. We haven't tested the orbital moments against measurements.", "An element's sites are numbered as they come in the structure.", "The remaining notes are on the crystal's structure and ground state.", "r²SCAN puts the magnetic metals Cr, Fe and Co too low in energy beside many of their compounds, so one that has been made can seem unstable, most of all where that element is among its competing phases.", "r²SCAN can give a metal moments that are too large, or that the real one lacks, and can choose the wrong order."], "values": {"anisotropy_constant_MJ_per_m3": -14.6, "anisotropy_energy_meV_per_magnetic_atom": -5.1, "easy_plane_at_right_angles_to": "c", "direction_is_clear_of_the_k_point_error": true, "spin_magnetisation_T": 0.09, "orbital_moments_μB": {"spins along c": {"Mn": 0.073, "Fe": 0.105, "Ir1": 0.075, "Ir2": 0.008, "Ir3": 0.047}, "spins along [110]": {"Mn": 0.074, "Fe": 0.103, "Ir1": 0.068, "Ir2": -0.002, "Ir3": 0.046}}}, "structure": {"cell": {"a": 3.816, "c": 7.617}, "sites": [["Mn", "1a", 0, 0, 0], ["Fe", "1b", 0, 0, 0.5], ["Ir", "1c", 0.5, 0.5, 0], ["Ir", "1d", 0.5, 0.5, 0.5], ["Ir", "4i", 0, 0.5, 0.2517]], "relaxed_in": "r²SCAN", "starting_structure": "a calculated one from the Alexandria database"}, "ground_state": {"method": "r²SCAN", "program": "dft", "energy_above_hull_meV_per_atom": 22, "magnetic_order": "ferrimagnetic"}, "notes_on_the_results": {"notes": ["Spin–orbit coupling is added to the collinear state by second variation. In r²SCAN the spin moments within atomic spheres are Mn −3.47, Fe 3.21, Ir1 0.15, Ir2 0.21, Ir3 0.21 μB. The magnetic atoms are taken to be those of Mn and Fe.", "The spins lie in the plane at right angles to c. Along c they cost 5.06 meV per magnetic atom more, so K = −14.61 MJ/m³, to within about 0.23 from the k-points and how they are summed.", "In meV per magnetic atom, the energy along [110] less that along c is made of −4.90 from spin–orbit coupling in second variation with smearing, −0.08 from removing the smearing and −0.07 from the dipolar fields between the atoms (without a sample's shape). Half the change in each element's spin–orbit energy is Mn −0.04, Fe +0.21, Ir −4.35. That splits what two elements cause together equally between them, and would add up to the first part if second order were exact.", "Orbital moments are means over a site's atoms, projected on orthogonalised (Löwdin) atomic orbitals, in second variation, and positive where parallel to the atom's spin.", "The anisotropy field 2|K|/M would be 422.8 T, but no field, magnetic hardness or energy product is given as a value where μ₀M is under 0.2 T.", "The dipolar part is summed over the spin density of the run without spin–orbit coupling. It leaves out each atom's field on itself, taking an atom to be all the points that lie nearest to it. With touching spheres as the atoms, it would be −0.08 meV per magnetic atom, in place of −0.07.", "In its projected form, r²SCAN sees the spin density only along the direction that is being tested, so a tilt of the spins away from that direction has no exchange field.", "The finest k-mesh has 3,456 points. The directions' energies are summed on it by tetrahedra, which have no smearing but converge more slowly with the k-mesh. The density, the spin and orbital moments and the elements' shares have a Gaussian smearing of 0.1 eV. The PAW data and the cutoff, of 627 eV, are the defaults of the DFT code."]}, "run_times": {"this_property": ["r²SCAN single point (8 atoms, 432 k-points, spin-polarised): 16 s on 4 vCPUs (Intel Xeon).", "NumPy and SciPy, dipolar sum over the spin density: 3 s on 4 vCPUs (Intel Xeon).", "r²SCAN single point with force-theorem magnetic anisotropy, continued from the converged state (8 atoms, 432 k-points, 3,456-point k-mesh for the non-self-consistent bands, spin-polarised): 2.5 min on 4 vCPUs (Intel Xeon).", "Together these used 11 vCPU-minutes."]}}